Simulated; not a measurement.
{"formula": "Sn2P2S6", "space_group": "Pc", "property": "large polarons", "method": {"name": "r²SCAN, by Fröhlich's model and Feynman's solution of it, from the band masses, the Born charges and the vibrations at Γ", "program": "dft", "known_error": "In our tests on six simple semiconductors and halides, the electrons' coupling lay within 20% of the value that follows from measurements in five (listed by Devreese, arXiv:cond-mat/0004497) and was half of it in CuCl (whose measured phonon we took from memory), and holes, edges of d or f bands and compounds of Pb, Bi or Po weren't tested."}, "notes": ["Spin–orbit coupling is left out. Where an edge is made of the levels of Sn, other than s levels, it can change that carrier's mass severalfold, and the other values change with the mass.", "Masses are in electron masses, at the polar phonons' energy from each band edge, and α is the Fröhlich coupling. The model leaves out short-range forces, which can trap a carrier whatever its α.", "Here k is in the reciprocal vectors of the cell that is given.", "The remaining notes are on the crystal's structure and ground state.", "The gap in r²SCAN is typically 20 to 30% too narrow, by our tests."], "caution": "Some of these results are doubtful; see the notes after them.", "structure": {"cell": {"a": 6.601, "b": 7.577, "c": 11.885, "beta": 123.88}, "sites": [["Sn", "2a", 0, 0.1042, 0], ["Sn", "2a", 0.4599, 0.3623, 0.5175], ["P", "2a", 0.08, 0.3628, 0.6414], ["P", "2a", 0.3289, 0.1435, 0.7708], ["S", "2a", 0.101, 0.0527, 0.2494], ["S", "2a", 0.3121, 0.4507, 0.1524], ["S", "2a", 0.4889, 0.0681, 0.6723], ["S", "2a", 0.5569, 0.2309, 0.9612], ["S", "2a", 0.8575, 0.2513, 0.4562], ["S", "2a", 0.905, 0.4525, 0.726]], "relaxed_in": "r²SCAN", "starting_structure": "a measured one from the Crystallography Open Database"}, "values": {"electron_frohlich_coupling": 2.66, "electron_polaron_binding_meV": 52, "electron_polaron_mass_m_e": 1.3, "hole_frohlich_coupling": null, "hole_polaron_binding_meV": null, "hole_polaron_mass_m_e": null, "mean_longitudinal_polar_phonon_meV": 19}, "ground_state": {"method": "r²SCAN", "program": "dft", "energy_above_hull_meV_per_atom": 0, "magnetic_order": "none"}, "notes_on_the_results": {"notes": ["ε∞ is 6.51 and ε₀ is 23.8, and 1/ε∞ − 1/ε₀, as a mean over directions, is 0.108. The longitudinal polar modes that screen most lie between 8 and 55 meV. One mean stands for them only roughly.", "Electrons, at a point near k = (0.5, 0.21, −1): the conductivity mass is 0.64, and α uses ⟨√m⟩² = 0.77. Summed over the polar modes, α is 2.66, and with a mean phonon of 19 meV the length √(ħ/2mω) is 16.2 Å. The polaron is bound by 52.1 meV, and its mass is 1.3. With the band's anisotropy, the coupling is taken to add to the polaron's mass as α = 3.31 would in a round band. By direction and band, the masses run from about 0.31 to 1.5 or more, so one mass stands for them only roughly. At 0.19 Å⁻¹ from this edge the band is still within 0.03 eV of it, where even the heaviest fitted mass would put it 0.10 eV away. So these carriers are heavier along that way than the model takes them to be, and their values are rough.", "Holes, at a point near k = (0.06, 0.29, −0.07): the conductivity mass is 1.1, and α uses ⟨√m⟩² = 1.5. Summed over the polar modes, α is 3.84, and with a mean phonon of 19 meV the length √(ħ/2mω) is 11.7 Å. The polaron is bound by 76.2 meV, and its mass is 7.6. With the band's anisotropy, the coupling is taken to add to the polaron's mass as α = 6.08 would in a round band. By direction and band, the masses run from about 0.40 to 12 or more, so one mass stands for them only roughly. The polaron's mass is unsure, since at so strong a coupling it rises steeply with any error in α, and the carrier may trap itself. None of these numbers for the holes counts as a value, since in r²SCAN another valley at a point near k = (0.46, 0, −0.72), or a flat stretch of the band, lies within 0.05 eV of their edge, and the model leaves that out.", "The remaining notes are on the crystal's structure and ground state.", "Its volume ends 8% larger than in the measured structure from which it began, which is beyond the usual error."]}, "run_times": {"this_property": ["r²SCAN DFPT Γ-point phonons, permittivity and Born charges with their ground state (20 atoms, 36 k-points, further k-points of its own for the field's response): 2.0 min on 16 vCPUs (AMD EPYC).", "r²SCAN DFPT Γ-point phonons with their ground state (20 atoms, 120 k-points): 4.2 min on 16 vCPUs (AMD EPYC).", "r²SCAN single point with band energies, 4 runs (20 atoms, 24 k-points): from 11 s (bands at 20 k-points) to 66 s (bands at 392 k-points) on 16 vCPUs (AMD EPYC), summing to 2.2 min.", "r²SCAN single point with band energies, 3 runs (20 atoms, 24 k-points, bands at 1 k-point): 15 to 20 s each on 4 vCPUs (AMD EPYC), summing to 53 s.", "Together these used 2.3 vCPU-hours."]}}